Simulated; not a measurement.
{"formula": "CsKAu2", "space_group": "Amm2", "property": "band gap", "method": {"name": "HSE06, without phonons or spin–orbit coupling, but for the values that name the coupling", "program": "dft", "known_error": "In our tests on 27 semiconductors to which it gave under 1 eV, HSE06 missed the measured gap by 0.2 eV on average."}, "notes": ["HSE06's band edges were sought on its k-mesh, at points where the ground state's bands lie at or near their edges, and where its own levels pointed to a narrower gap. So a place that symmetry doesn't fix is usually taken from those bands, and is only rough.", "The change that spin–orbit coupling makes to the gap is from HSE06 made self-consistent with it.", "The gap with the coupling is the one to compare with measurement.", "In our tests on 16 gaps under 4 eV, HSE06 with the coupling was 0.2 eV narrower than measured on average, and it can be 1 eV narrower in an ionic crystal.", "Coordinates of k are in the reciprocal axes of the conventional cell.", "The remaining notes are on the crystal's structure and ground state.", "The ground state's two gaps alone don't show whether spin–orbit coupling has inverted the bands."], "caution": "Some of these results are doubtful; see the notes after them.", "structure": {"cell": {"a": 4.891, "b": 4.787, "c": 12.53}, "sites": [["Cs", "2a", 0, 0, 0], ["K", "2b", 0.5, 0, 0.2788], ["Au", "2a", 0, 0, 0.7127], ["Au", "2b", 0.5, 0, 0.5876]], "relaxed_in": "r²SCAN", "starting_structure": "a calculated one from the Alexandria database"}, "values": {"band_gap_eV": 0.23, "gap_type": "indirect", "valence_top_at": "near k = (0, 0.44, 0)", "conduction_bottom_at": "near k = (0.34, 0, 1)", "least_direct_gap_eV": 0.28, "least_direct_gap_at": "near k = (0, 0.44, 0)", "band_gap_with_spin_orbit_eV": 0.11, "least_direct_gap_with_spin_orbit_eV": 0.19}, "ground_state": {"method": "r²SCAN", "program": "dft", "energy_above_hull_meV_per_atom": 24, "band_gap_eV": 0.32, "band_gap_with_spin_orbit_eV": 0.22, "magnetic_order": "none"}, "notes_on_the_results": {"notes": ["In so narrow a gap the coupling may have inverted the bands, which this calculation doesn't check."]}, "run_times": {"this_property": ["HSE06 single point with band energies, 2 runs (4 atoms): 22 s (100 k-points, bands at 5 k-points) and 36 s (162 k-points, bands at 4 k-points) on 16 vCPUs (Intel Xeon).", "HSE06+SOC single point with band energies, 3 runs (4 atoms, 100 k-points): from 3.8 min (bands at 8 k-points) to 4.5 min (bands at 7 k-points) on 16 vCPUs (Intel Xeon), summing to 12 min.", "Together these used 3.6 vCPU-hours."]}}